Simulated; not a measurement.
{"formula": "PtCr2O8", "space_group": "C2/m", "property": "electronic permittivity and Born charges", "method": {"name": "HSE06 perturbation theory, with the ions held, on the structure from r²SCAN+rVV10", "program": "dft", "known_error": "In our tests of HSE06 on 19 crystals without moments, the electronic permittivity was typically 2% from the measured one, and at worst 35% too low."}, "notes": ["The indices and the reflectance, at normal incidence, hold well below the gap and above the vibrations, and the polarisability is by Clausius and Mossotti's relation. A single permittivity is a mean over directions, and the single index and the reflectance follow from the mean electronic permittivity. The principal indices are listed lowest first, and the birefringence is their spread.", "Tensors have x along a and y in the plane of a and b, and a Born tensor is that of the atom at its site's listed position, with a row for each direction of the field. An element's sites are numbered in the structure's order.", "The structure's stability wasn't tested in HSE06.", "The values leave out spin–orbit coupling."], "caution": "Some of these results are doubtful; see the notes after them.", "structure": {"cell": {"a": 8.384, "b": 5.516, "c": 5.968, "beta": 88.48}, "sites": [["Pt", "2a", 0, 0, 0], ["Cr", "4i", 0.3583, 0, 0.2491], ["O", "4i", 0.2307, 0, 0.04], ["O", "4i", 0.2732, 0, 0.4844], ["O", "8j", 0.0238, 0.251, 0.7658]], "relaxed_in": "r²SCAN+rVV10", "starting_structure": "a calculated one, made by putting other elements into a structure from the Materials Project or the Crystallography Open Database and relaxing it with the learned potential PET-OMat"}, "values": {"electronic_permittivity": 5.46, "refractive_index": 2.34, "principal_refractive_indices": [2.042, 2.372, 2.567], "birefringence": 0.525, "reflectance_below_the_gap": 0.161, "electronic_polarisability_Å3_per_formula_unit": 19.7, "electronic_permittivity_tensor": [[5.63, 0, 0.03], [0, 6.59, 0], [0.03, 0, 4.17]], "born_charges_e": [{"site": "Pt", "mean": 3.73, "tensor": [[3.65, 0, -1.22], [0, 5.19, 0], [0.15, 0, 2.34]]}, {"site": "Cr", "mean": 4.52, "tensor": [[4.48, 0, 1.06], [0, 5.74, 0], [-0.58, 0, 3.35]]}, {"site": "O1", "mean": -1.48, "tensor": [[-3.04, 0, -2.18], [0, -0.21, 0], [-1.13, 0, -1.2]]}, {"site": "O2", "mean": -0.94, "tensor": [[-0.47, 0, 0.57], [0, -0.36, 0], [0.86, 0, -1.99]]}, {"site": "O3", "mean": -1.98, "tensor": [[-1.4, -1.73, 0.58], [-2.01, -3.88, 1.11], [0.39, 0.84, -0.67]]}]}, "ground_state": {"method": "r²SCAN+rVV10", "program": "dft", "energy_above_hull_meV_per_atom": 27, "magnetic_order": "none"}, "notes_on_the_results": {"notes": ["Light that passes straight through the layers has indices of 2.372 and 2.567, which differ by 0.195.", "Where the gap without exact exchange is narrow or closed, as it is here, HSE06's electronic permittivity can be far off.", "The remaining notes are on the crystal's structure and ground state.", "In our tests on compounds of Rh, Ir, Pd, Pt or Au with oxygen or a halogen, so narrow a gap in r²SCAN+rVV10 was typically 45 to 65% narrower than HSE06's, which may itself be too wide."]}, "run_times": {"this_property": ["HSE06 single point (11 atoms, 60 k-points): 10 s on 16 vCPUs (AMD EPYC).", "HSE06 DFPT permittivity and Born charges with their ground state (11 atoms, 60 k-points, further k-points of its own for the field's response): 51 s on 16 vCPUs (AMD EPYC).", "Together these used 16 vCPU-minutes."]}}